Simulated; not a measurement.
{"formula": "Cu2Nb3Se6", "space_group": "Cmc2_1", "property": "electric field gradients and quadrupole couplings", "method": {"name": "r²SCAN", "program": "dft", "known_error": "In our tests on 74 crystals, 83 quadrupole couplings of various elements lay typically 10% from the measured ones, and within 25% four times in five, though small ones can be far off."}, "notes": ["The gradients are for atoms at rest. Vzz is the tensor's principal value of largest size. A coupling is the size of eQVzz/h, for the isotope's tabulated quadrupole moment Q (Stone, IAEA, INDC(NDS)-0833, 2021). A site's number counts its element's sites in the structure's order."], "caution": "Some of these results are doubtful; see the notes after them.", "values": {"sites": {"Cu1": {"Vzz_1e21_V_per_m2": -2.43, "asymmetry": 0.39, "Vzz_axis": "towards a neighbouring Se", "isotope": "63Cu", "quadrupole_coupling_size_MHz": 12.9, "highest_NQR_line_MHz": 6.62}, "Cu2": {"Vzz_1e21_V_per_m2": -2.54, "asymmetry": 0.29, "Vzz_axis": "towards a neighbouring Se", "isotope": "63Cu", "quadrupole_coupling_size_MHz": 13.5, "highest_NQR_line_MHz": 6.85}, "Nb1": {"Vzz_1e21_V_per_m2": -3.32, "asymmetry": 0.15, "isotope": "93Nb", "quadrupole_coupling_size_MHz": 25.7, "highest_NQR_line_MHz": 4.28}, "Nb2": {"Vzz_1e21_V_per_m2": -4.02, "asymmetry": 0.04, "isotope": "93Nb", "quadrupole_coupling_size_MHz": 31.1, "highest_NQR_line_MHz": 5.19}, "Nb3": {"Vzz_1e21_V_per_m2": -4.63, "asymmetry": 0.17, "isotope": "93Nb", "quadrupole_coupling_size_MHz": 35.8, "highest_NQR_line_MHz": 5.96}, "Se1": {"Vzz_1e21_V_per_m2": 1.73, "asymmetry": 0.41}, "Se2": {"Vzz_1e21_V_per_m2": 5.98, "asymmetry": 0.46}, "Se3": {"Vzz_1e21_V_per_m2": 1.75, "asymmetry": 0.37}, "Se4": {"Vzz_1e21_V_per_m2": -5.63, "asymmetry": 0.64}, "Se5": {"Vzz_1e21_V_per_m2": -6.62, "asymmetry": 0.5}, "Se6": {"Vzz_1e21_V_per_m2": 6.68, "asymmetry": 0.9}}}, "structure": {"cell": {"a": 3.532, "b": 18.33, "c": 13.577}, "sites": [["Cu", "4a", 0, 0.0541, 0], ["Cu", "4a", 0, 0.2797, 0.0779], ["Nb", "4a", 0, 0.0568, 0.7914], ["Nb", "4a", 0, 0.2779, 0.2869], ["Nb", "4a", 0, 0.3914, 0.7897], ["Se", "4a", 0, 0.0534, 0.1706], ["Se", "4a", 0, 0.0582, 0.4122], ["Se", "4a", 0, 0.2785, 0.9064], ["Se", "4a", 0, 0.2826, 0.6656], ["Se", "4a", 0, 0.3835, 0.4134], ["Se", "4a", 0, 0.3925, 0.1677]], "relaxed_in": "r²SCAN", "starting_structure": "a calculated one from the Materials Project"}, "ground_state": {"method": "r²SCAN", "program": "dft", "energy_above_hull_meV_per_atom": 4, "magnetic_order": "none"}, "notes_on_the_results": {"notes": ["By Löwdin's projections, Cu1's d orbitals hold 9.76 electrons, and dxy + dx²−y² − (dxz + dyz)/2 − dz² is +0.07, with z along the axis of Vzz; Cu2's d orbitals hold 9.76 electrons, and dxy + dx²−y² − (dxz + dyz)/2 − dz² is +0.07, with z along the axis of Vzz. These counts move charge from anions to cations, so they compare only between sites with like neighbours, and to about 0.03 electron. A positive imbalance makes Vzz more positive, but uneven p orbitals, which aren't counted, often outweigh it.", "At Nb1, Nb2, Nb3, Se1, Se2, Se3, Se4, Se5 and Se6, a coarser mesh of k-points may change the gradient by up to a quarter, or by 0.04 × 10²¹ V/m² where it is small.", "Where the asymmetry is near 1, Vzz's sign and axis say little."]}, "run_times": {"this_property": ["r²SCAN single point with electric field gradients, 2 runs (22 atoms): 56 s (240 k-points) and 91 s (432 k-points) on 16 vCPUs (Intel Xeon).", "r²SCAN single point (22 atoms, 240 k-points): 1.9 min on 16 vCPUs (Intel Xeon).", "Together these used 70 vCPU-minutes."]}}